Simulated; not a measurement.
{"property": "XPS core-level shifts at a defect", "host": "monoclinic HfO₂", "formula": "HfO2", "space_group": "P2_1/c", "defect": "C on a site of O next to Sr on a site of Hf", "symbol": "C_O–Sr_Hf(-2)", "charge": -2, "series": ["Core-level shifts of C in monoclinic HfO₂", "Core-level shifts of Sr in monoclinic HfO₂", "Core-level shifts of the host's atoms around a guest on a site of O next to Sr on a site of Hf in monoclinic HfO₂"], "method": "Every value is calculated by DFT, and not measured, in the plane-wave PAW program VASP 6.6.1. The cell has 144 sites, on a lattice from r²SCAN in our DFT code, with one mean-value k-point, a cutoff of 410 eV and the PAW files C, Hf_sv_GW, O and Sr_sv. The start is the lowest state of this charge in an earlier search of many sites, shapes and spins, in r²SCAN and HSE06. Its relaxation is in the meta-GGA r²SCAN, as a closed shell. That state's bonds, charges and core levels are used to choose at most three atoms, within 5.5 Å of the defect. On that structure, r²SCAN, the screened hybrid HSE06 and the GGA PBEsol give each one's binding energy as the difference of two total energies (ΔSCF), without and with a whole core hole. Its electron leaves the cell, the valence electrons relax, and the atoms and the other core electrons are held. The hole has no spin, and there is no spin–orbit coupling. Such an energy holds a constant of the PAW file, so only its shift is given, from a reference in the same supercell. Our own code aligns each cell with the perfect one by its far atoms' core levels, and takes out the potential of a charged defect's images, as Kumagai and Oba's point charges (Phys. Rev. B 89, 195205) in the crystal's calculated static permittivity. Bader charges are from critic2, with the smooth valence density summed in the whole density's basins, so they can differ from all-electron ones. The warm-ups start from neutral atoms' density, which in a charged cell draws a harmless warning from VASP's mixer (BRMIX).", "definitions": "A positive shift is to a higher binding energy. It's that between two peaks of one sample, with one Fermi level, in the limit of few defects. A defect that moves the Fermi level also moves all the peaks together, which isn't counted. A charged defect's own potential is counted, with no screening by free carriers or by a nearby defect of the other sign. The initial-state part is from the Kohn–Sham core level in the ground state, and the screening part is the rest, which is negative where the electrons screen the hole better than at the reference. The final state is the one that an SCF with a closed shell reached, and there are no satellites, widths or intensities. Few atoms lie beside a dilute defect, so a shift doesn't show that its peak could be seen. A small v is a vacancy.", "lab_check": "This method missed its lab check, whose mark was a mean miss of 25%. On 36 shifts of a host's atom with one or two known bonds changed, r²SCAN's mean miss was 0.63 eV, or 56% of the measured shifts' mean size (59% in HSE06 and 52% in PBEsol). Of the 34 that were measured at 0.3 eV or more, it gave 33 the right sign and 1 almost no shift, but it gave the smaller shift of Si–H in silicon the wrong sign. All are lines of O, C, Si, Ge or As, so no metal's line was checked, and none was measured at a lone defect in a bulk crystal. They are of the same bond at a surface, at an interface or in a film, where its strain, screening and charge differ. Our shift was too large in 13 of the 14 where our defect was charged (mostly O–H), and too small in 15 of the 22 where it was neutral. On 6 shifts between two forms of a guest, mostly in heavily doped or implanted samples, r²SCAN's mean miss was 2.55 eV (89%), with every sign right. Most of that miss is from two shifts in SiO₂ between forms of opposite charge, which it made about 2.5 times too large.", "known_error": "In our tests in r²SCAN, a cell about twice as large moved 35 shifts at 16 charged defects by a mean 0.02 eV (1.5% of their mean size) and at most 0.08, and 12 shifts at 6 neutral ones by a mean 0.04 eV (6%) and at most 0.15, at a deep defect in silicon. A cutoff of 600 eV with harder PAW files for the light elements moved 20 shifts by a mean 0.01 eV (0.7%). Like atoms' core levels in the perfect cells differ by up to 0.04 eV, and mostly by under 0.01, so a shift of under 0.1 eV means little. Searching 61 defects again, with three times the random moves, found a lower state at 7 of their 183 stable charges (4%).", "notes": ["In our tests on a few gas molecules, this PAW file for Hf, with its frozen core, made Hf 4f shifts from the HfO₂ molecule's line about 0.3 eV (19%) larger than all-electron ΔSCF's in PySCF."], "lines": [{"line": "C 1s", "atom": "C1", "which": "the defect's own C", "neighbours_in_r²SCAN": "1 O at 1.61 Å, 3 Hf at 2.08 to 2.39 Å and 1 Sr at 2.63 Å", "Bader_charge_in_r²SCAN_e": -1.04, "against": "the line of C_i(+4) in the same crystal", "shift_eV": {"r²SCAN": -10.11, "HSE06": -10.19, "PBEsol": -9.48}, "agreement_between_methods": "The three methods agree on the sign. They span 0.71 eV, or 7% of their mean size.", "parts_in_r²SCAN_eV": {"initial_state": -8.95, "screening": -1.16}, "alignment_and_images_included_in_r²SCAN_eV": -1.16, "reference_sites_in_r²SCAN": [{"neighbours": "4 O at 1.39 to 1.43 Å and 4 Hf at 2.61 to 2.81 Å", "Bader_charge_e": 2.1}]}, {"line": "Sr 3d", "atom": "Sr2", "which": "the defect's own Sr", "neighbours_in_r²SCAN": "6 O at 2.28 to 2.65 Å and 1 C at 2.63 Å", "Bader_charge_in_r²SCAN_e": 1.58, "against": "the line of Sr_Hf(-2) in the same crystal", "shift_eV": {"r²SCAN": 0.82, "HSE06": 0.84, "PBEsol": 0.75}, "agreement_between_methods": "The three methods agree on the sign. They span 0.09 eV, or 11% of their mean size.", "parts_in_r²SCAN_eV": {"initial_state": 0.89, "screening": -0.07}, "alignment_and_images_included_in_r²SCAN_eV": 0.03, "reference_sites_in_r²SCAN": [{"neighbours": "7 O at 2.27 to 2.46 Å", "Bader_charge_e": 1.57}]}, {"line": "Hf 4f", "atom": "Hf5", "which": "the Hf whose bonds the defect changes most, or one of several such, which is on or near a site of its own, 2.1 Å from the nearest part of the defect", "neighbours_in_r²SCAN": "6 O at 1.97 to 2.49 Å and 1 C at 2.11 Å", "Bader_charge_in_r²SCAN_e": 2.44, "against": "the line of Hf in the perfect crystal", "shift_eV": {"r²SCAN": -1.38, "HSE06": -1.41, "PBEsol": -1.28}, "agreement_between_methods": "The three methods agree on the sign. They span 0.13 eV, or 10% of their mean size.", "parts_in_r²SCAN_eV": {"initial_state": -1.17, "screening": -0.21}, "alignment_and_images_included_in_r²SCAN_eV": -0.37, "reference_sites_in_r²SCAN": [{"neighbours": "7 O at 2.04 to 2.25 Å", "Bader_charge_e": 2.65}]}], "structure_in_r²SCAN": {"shape": "One C lies between the sites, with 1 O at 1.61 Å, 3 Hf at 2.08 to 2.39 Å and 1 Sr at 2.63 Å. One Sr lies 0.39 Å from a 7-fold site of Hf, with 6 O at 2.28 to 2.65 Å and 1 C at 2.63 Å. A 3-fold site of O is empty, 1.07 Å from the C and 1.68 Å from the Sr. Those two atoms are 2.63 Å apart. The empty site of O is of kind 2 of 2, which has 3 Hf at 2.04 to 2.14 Å in the perfect crystal.", "largest_force_eV_per_Å": 0.03, "triplet_above_the_closed_shell_at_this_structure_and_k_point_eV": 2.62, "nearest_and_most_shifted_atoms": {"columns": "atom, x, y and z (Å from the defect's middle), Bader charge (e), and initial-state shift (eV; C 1s, Hf 4f, O 1s and Sr 3d) from its own site in the perfect crystal, or for one of the defect's own atoms from its reference", "rows": ["C1 -1.174 -0.229 -0.208 -1.04 -8.95", "Sr2 1.295 0.537 0.264 +1.58 +0.89", "O3 -2.439 -0.720 -1.073 -1.18 +0.98", "Hf4 -1.313 -2.014 0.843 +2.46 -0.93", "Hf5 -0.826 0.396 -2.193 +2.44 -1.17", "O6 0.392 2.514 0.954 -1.29 -1.08", "O7 2.386 -0.854 1.788 -1.34 -0.74", "Hf8 -3.318 0.757 0.205 +2.58 -0.55", "O9 0.839 1.407 -1.928 -1.29 -0.74", "O10 2.797 -0.921 -1.026 -1.34 -0.64", "O11 -2.005 2.129 -0.846 -1.33 -0.73", "O12 2.783 1.869 1.945 -1.35 -0.79", "O13 3.250 1.931 -0.852 -1.35 -0.85", "O14 -2.955 -0.774 1.751 -1.36 -0.55", "O15 -0.476 -1.138 2.543 -1.32 -0.05", "O16 0.513 -2.845 0.918 -1.32 -0.03"]}, "references": {"C_i(+4)": "One C lies between the sites, with 4 O at 1.39 to 1.43 Å and 4 Hf at 2.61 to 2.81 Å. Of the host's other atoms, these have drawn apart: Hf–O from 2.14 to 2.90 Å, O–Hf from 2.16 to 2.97 Å and Hf–O from 2.14 to 2.81 Å.", "Sr_Hf(-2)": "One Sr lies on a 7-fold site of Hf, with 7 O at 2.27 to 2.46 Å."}, "primitive_cell_Å": ["5.1136 0.0000 -0.0068", "0.0000 5.1816 0.0000", "-0.8647 0.0000 5.2237"], "supercell_matrix": [[-1, 2, -1], [1, 2, 1], [2, -1, -1]], "nearest_image_Å": 12.4}, "run_times": ["r²SCAN relaxation in VASP, with core levels and a triplet's single point, 3 runs (144 to 145 atoms): 564 to 1,126 s each on 16 vCPUs (AMD EPYC, Intel Xeon).", "r²SCAN relaxation of the perfect cell in VASP, with core levels and Bader charges (144 atoms): 341 s on 16 vCPUs (AMD EPYC).", "r²SCAN single point in VASP, and its Bader charges in critic2, 4 runs (144 to 145 atoms): 246 to 277 s each on 16 vCPUs (AMD EPYC).", "r²SCAN single points without a core hole and with each, in VASP, from a semilocal warm-up, 5 runs (144 to 145 atoms): 415 to 1,002 s each on 16 vCPUs (AMD EPYC, Intel Xeon).", "HSE06 single point without a core hole, in VASP, from a semilocal warm-up, 4 runs (144 to 145 atoms): 1,096 to 2,085 s each on 16 vCPUs (AMD EPYC, Intel Xeon).", "HSE06 single point with a core hole, in VASP, from a semilocal warm-up, 8 runs (144 to 145 atoms): 1,254 to 2,553 s each on 16 vCPUs (AMD EPYC, Intel Xeon).", "PBEsol single points without a core hole and with each, in VASP, from a semilocal warm-up, 5 runs (144 to 145 atoms): 265 to 549 s each on 16 vCPUs (AMD EPYC).", "PBEsol single point without a core hole, in VASP, from a semilocal warm-up (144 atoms): 222 s on 16 vCPUs (AMD EPYC)."]}